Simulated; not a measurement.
{"material": "amorphous SiO₂/largely crystalline HfO₂ with an oxide layer of Pr, at 3.6×10¹⁴ cations/cm²", "family": "thinner and thicker dipole layers between amorphous silica and largely crystalline hafnia", "design": {"dopant": "Pr", "codopant": null, "share": 50, "cations": 4}, "added_cations_1e14_per_cm2": {"Pr": 3.63}, "method": "Learned potentials made this structure. NEP89 quenched the two films, and PET-MAD relaxed them, and then, with every mass set to 25 u, melted the middle of the stack at 5000 K, held it at 3200 K for 4.5 ps, cooled it to 1400 K in 9 ps and then to 100 K, and relaxed it. r²SCAN in our DFT code at 500 eV (PAW, Γ point, dipole correction) then relaxed it for up to 12 steps, towards 0.12 eV/Å. Atoms tagged 0 stayed where the potentials put them, and those tagged 2 moved as one body. The undoped stacks' and crystalline oxides' values were calculated beforehand in our DFT code, with the same PAW files. A threshold shift is the vacuum step of a blank, which is the same stack with a layer of HfO₂, less this stack's. The learned potential is poor for open 4f shells, so it melted La in place of Pr, and only the DFT relaxation tells the two apart. There Pr is trivalent, with its 4f electrons held in the core, so their levels are left out of the gap. The blank's layer has as many cations as this one. What HSE06 adds to the blank is taken from a blank with eight. No cell was tested for whether bonds still join the silica to the hafnia.", "check_against_measurements": {"summary": "At these doses this method failed its check, on La, Al and Y. With 4 cations their shifts from the blank were 0.165 V off (root mean square), where predicting no shift gives 0.166, and with 12 they were 0.37 V off, against 0.29. From the stack with no layer, which wasn't the check's zero, they were 0.05 and 0.20 V off. At both doses the three came out in the measured order, and differences between them were 0.04 and 0.31 V off, against 0.26 and 0.47 for predicting none. The measured values were interpolated or scaled from other doses. The other elements, and the gap, thickness and energy, are unchecked.", "properties": {}}, "limits": "There is no silicon channel, gate metal or fixed charge, and the layer was put at the interface by hand. The potentials have no explicit long-range electrostatics. PET-MAD's energies favour large dipoles more than r²SCAN's do, so it probably exaggerates differences between layers. The slab's free faces can set its gap. The melt's height is fixed by an assumed volume for each oxide, which the added thickness mostly repeats.", "caution": "Some of these results are doubtful; see the notes after them.", "zero_of_the_shifts": "The blank only adds HfO₂ to HfO₂, which should shift nothing, yet its vacuum step lies 0.21 ± 0.05 V from that of the stack with no layer, for an unknown cause. So the zero of these shifts is unsure by about that much, and those from the blank were mostly more negative than the measured ones.", "cells": 127, "threshold_shift_V": {"mean": -0.309, "standard_error": 0.072}, "added_thickness_angstrom": {"mean": 1.392, "standard_error": 0.022}, "slab_gap_r2SCAN_plus_HSE06_opening_eV": {"mean": 5.024, "standard_error": 0.05}, "energy_per_cation_from_crystalline_oxide_eV": {"mean": -0.691, "standard_error": 0.064}, "single_cells_shifts_V": [0.83, -0.22, 0.38, 1.29, 0.11, -0.99, -0.26, -0.44, -0.88, -0.1, 0.07, 0.42, -1.07, -2.04, -0.47, -0.43, 1.26, -0.04, 0.31, -1.03, -1.62, -1.09, -1.52, -0.05, -0.78, -0.02, -1.11, 0.28, -0.52, 0.11, -0.0, -1.25, -0.09, -0.87, -0.46, 0.4, -0.72, 1.04, 0.14, 0.4, -0.06, -0.18, -0.07, -0.91, 0.91, -1.33, -0.12, 0.33, -0.32, 0.31, -2.12, -0.38, 1.38, -2.06, 0.17, -1.58, -0.89, -1.31, -0.33, 0.62, 2.63, 0.82, -0.29, -0.03, -0.93, -0.51, 0.24, 0.4, -0.05, -1.34, -0.06, -0.86, 0.65, 0.43, -1.33, 0.15, -0.2, -0.97, -1.45, -0.03, 0.05, -0.43, -1.05, -1.12, -1.32, -0.32, -0.07, 0.16, -1.26, 1.25, 0.39, -0.55, -0.55, -1.7, -1.39, 0.28, -0.79, -0.34, 0.3, 0.07, 0.34, 0.3, 0.94, -0.7, -1.72, -0.27, 0.29, -0.24, -0.55, -0.62, 0.43, -0.04, -0.12, -0.73, 0.75, -1.41, -1.07, -1.35, -1.31, -0.51, -0.56, 0.86, 0.67, -0.64, -0.23, 0.1, -1.72], "report": "Means over 127 cells, each ± its standard error. Learned potentials melted, quenched and relaxed them, and r²SCAN relaxed their middles further.\nLeft out: 1 because the gap was under 0.2 eV.\nThreshold shift from the blank: −0.31 ± 0.07 V. Single cells scatter by 0.82 V, with quartiles of −0.90, −0.24 and +0.26 V.\nThat is a dipole of −0.23 ± 0.05 D for each added cation, counted positive where the hafnia's side is positive.\nFrom the stack with no layer, the shift would be −0.09 ± 0.08 V. At this dose that zero came nearer the measurements, on the three elements that were compared.\nFormal ionic charges on the same atoms, with no electronic screening, would give −0.26 ± 0.32 V from the blank.\nIn 4 of the cells, HSE06 at fixed atoms moves the shift by +0.04 ± 0.01 V. That isn't included.\nNo measured shift was compared for Pr.\nPr: effective coordination number 5.3, with Pr–O bonds of 2.40 Å. Of its oxygens, 51% also bind Si and 63% Hf. Its depths have a standard deviation of 1.5 Å.\nAgainst the stack with no layer, Si–O–Si bridges change by −1.5 ± 0.2 a cell, and oxygens on just one Si by +3.1 ± 0.4. Against the blank, whose HfO₂ itself opens about two bridges, they change by +0.1 ± 0.2 and +0.0 ± 0.4.\nThickness added to the stack with no layer: +1.39 ± 0.02 Å. The melt was held 1.47 Å taller, by an assumed 40.6 Å³ for each added cation with its oxygen, so this thickness mostly repeats an input.\nGap of the whole slab: 5.02 ± 0.05 eV, against 5.13 in the blank. It is r²SCAN's mean of 3.96 eV, plus the 1.06 eV that HSE06 adds in 4 of the cells.\nIn r²SCAN the highest filled state lies 95% on O, with 29% in the two unmelted outer layers. In r²SCAN the lowest empty state lies 46% on O, 42% on Hf, 7% on Pr, with 62% in the two unmelted outer layers. A state's shares are as our DFT code divides it among the atoms, and another division would give other shares.\nEnergy to take in a cation from Pr₂O₃ (space group 206, relaxed in r²SCAN in VASP): −0.69 ± 0.06 eV. It includes what the fast quench leaves in the glass.\nThe learned potential is poor for open 4f shells, so it melted La in place of Pr, and only the DFT relaxation tells the two apart. There Pr is trivalent, with its 4f electrons held in the core, so their levels are left out of the gap.\nThe blank's layer has as many cations as this one. What HSE06 adds to the blank is taken from a blank with eight. No cell was tested for whether bonds still join the silica to the hafnia.\nr²SCAN's root mean square force on the melted atoms was 0.22 eV/Å before it relaxed them. The largest force left in a cell has a median of 0.11 eV/Å, and is at most 2.58.", "notes_on_the_results": {"known_limit": "Where our DFT code holds a lanthanide's 4f shell in the core, it uses pslibrary's PAW files with an added f projector. That projector was set by agreement with VASP, so a repeat in VASP isn't wholly independent. "}, "run_times": ["melt and quench of 2 cells with the learned potential PET-MAD, 64 runs (154 atoms): 2,975 to 7,373 s each on 4 vCPUs (AMD EPYC, Intel Xeon).", "r²SCAN relaxation in our DFT code, 128 runs (154 atoms): 126 to 710 s each on 16 vCPUs (AMD EPYC, Intel Xeon).", "HSE06 single point in our DFT code, 4 runs (154 atoms): 412 to 942 s each on 16 vCPUs (AMD EPYC, Intel Xeon)."]}